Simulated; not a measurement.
{"formula": "Na2PbNpI8", "space_group": "P2/m", "property": "magnetic ordering temperature, exchange couplings and magnons", "method": {"name": "r²SCAN+U (U = 1 eV on Np) fit to collinear orders' energies, with a classical Monte Carlo", "program": "The DFT code and UppASD 6.0.2", "known_error": "Our tests had too few crystals with such spins to give its error."}, "notes": ["These values belong to the calculated collinear order, which may well not be the real one, and another order would have others.", "The couplings are from the energies of collinear orders, with the relaxed crystal held. 12 runs were made, in cells of up to 24 atoms. The k-meshes have 24 to 27 points.", "The Curie–Weiss temperature is much rougher than an ordering temperature, and can have the wrong sign where couplings compete.", "With the same couplings, quantum spins S would have mean-field and Curie–Weiss temperatures (S + 1)/S times as large as these classical ones.", "With a U the couplings and magnons may still be too strong. Classical spins order too low, which can hide that in the temperature.", "The remaining notes are on the crystal's structure and ground state.", "The ground state's moments on neptunium are the spins alone, without the orbital moments that spin–orbit coupling brings. The real moments on neptunium, and their order, may be quite different, or they may vanish.", "r²SCAN+U can choose the wrong magnetic order, or give one to a crystal that really has none."], "caution": "Some of these results are doubtful; see the notes after them.", "structure": {"cell": {"a": 7.223, "b": 9.348, "c": 7.692, "beta": 92.76}, "sites": [["Na", "2i", 0, 0.2419, 0], ["Pb", "1g", 0.5, 0, 0.5], ["Np", "1h", 0.5, 0.5, 0.5], ["I", "2m", 0.2406, 0, 0.1592], ["I", "2n", 0.2516, 0.5, 0.1747], ["I", "4o", 0.2644, 0.2692, 0.6524]], "relaxed_in": "r²SCAN+U (U = 1 eV on Np)", "starting_structure": "a calculated one from the Alexandria database"}, "values": {"neel_temperature_K": null}, "ground_state": {"method": "r²SCAN+U", "program": "dft", "energy_above_hull_meV_per_atom": 55, "magnetic_order": "antiferromagnetic", "kind_of_order_is_decided_in_this_method": false}, "notes_on_the_results": {"notes": ["The fit is too poor for any of the figures below to be given as a value. Such a misfit comes from couplings of more than two spins, from orbitals that are filled differently in different orders, or from longer couplings than could be fitted.", "They are fitted to E = −Σ J e·e over pairs of unit vectors, so a positive J favours parallel spins. There are 3 couplings, out to 9.3 Å, which take in those of longer bonds. Of the couplings, 2 are too small to tell from none, and taken as none. The fit misses the energies by 0.41 meV per spin, where those energies span 1.4 meV per spin. The spins are Np 3.0 μB, by the orders' net moments. Spin–orbit coupling is left out, and the functional describes the f moments of Np badly, so what follows may be far from the truth.", "The chief couplings in meV, each with the first atom's number of such neighbours and how their spins lie: Np–Np −0.42 (2 at 7.22 Å, opposed).", "All of one atom's couplings add up to: Np +0.83 meV. In such a sum each counts as positive where it favours this order. In the model, parallel spins lie 0.83 meV per spin above this order, with the structure held.", "In the model this order is stable against every small turn, so no spiral, canting or other order lies lower.", "In a classical Monte Carlo (UppASD) it orders at 0.11 K, against 3.2 K in mean field. Its couplings of over a twentieth of the strongest join the spins only into chains. The Monte Carlo's figure then rests on what little holds the order together, and on the shape of the sample that was simulated, so it isn't given as a value. Whether and where the real crystal orders would also depend on quantum fluctuations and on the anisotropy, which is left out. The Curie–Weiss temperature is −3.2 K for these classical spins.", "Magnons, by UppASD's linear spin-wave theory without anisotropy: their band is 0.56 meV wide, and long waves travel at 0.61 km/s in the fastest direction. The long waves' speed in the slowest direction couldn't be settled.", "The remaining notes are on the crystal's structure and ground state.", "The magnetic order is undecided, since the lowest states are too close to rank with confidence. The spins lie 7.2 Å or more apart and hardly couple, so they would be paramagnetic at all but the lowest temperatures.", "The gap depends on the order: in r²SCAN+U and on the same k-points, another state, with a net moment of 3.0 μB per formula unit, has a gap that is 0.05 eV narrower.", "The ground state's band edges weren't searched for again with spin–orbit coupling, so its gap with that may be too wide."]}, "run_times": {"this_property": ["r²SCAN+U single point, 12 runs (24 atoms, spin-polarised): from 90 s (3×3×3 k-mesh) to 4.0 min (24 k-points) on 16 vCPUs (Intel Xeon), summing to 29 min.", "UppASD, classical Heisenberg Monte Carlo temperature scan with the model's ground state and spin waves (2 spins and 2 couplings per cell, supercells of some thousands of spins): 24 s on 16 vCPUs (AMD EPYC).", "Together these used 7.9 vCPU-hours."]}}